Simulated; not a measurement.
{"formula": "La8RuAl2", "space_group": "C2/m", "property": "electric field gradients and quadrupole couplings", "method": {"name": "r²SCAN", "program": "dft", "known_error": "In our tests on 74 crystals, 83 quadrupole couplings of various elements lay typically 10% from the measured ones, and within 25% four times in five, though small ones can be far off."}, "notes": ["The gradients are for atoms at rest. Vzz is the tensor's principal value of largest size. A coupling is the size of eQVzz/h, for the isotope's tabulated quadrupole moment Q (Stone, IAEA, INDC(NDS)-0833, 2021). A site's number counts its element's sites in the structure's order."], "caution": "Some of these results are doubtful; see the notes after them.", "values": {"sites": {"La1": {"Vzz_1e21_V_per_m2": 6.67, "asymmetry": 0.36, "isotope": "139La", "quadrupole_coupling_size_MHz": 33.2, "highest_NQR_line_MHz": 7.03}, "La2": {"Vzz_1e21_V_per_m2": 9.52, "asymmetry": 0.36, "isotope": "139La", "quadrupole_coupling_size_MHz": 47.4, "highest_NQR_line_MHz": 10.0}, "La3": {"Vzz_1e21_V_per_m2": 5.97, "asymmetry": 0.68, "isotope": "139La", "quadrupole_coupling_size_MHz": 29.7, "highest_NQR_line_MHz": 6.06}, "La4": {"Vzz_1e21_V_per_m2": -7.99, "asymmetry": 0.33, "isotope": "139La", "quadrupole_coupling_size_MHz": 39.8, "highest_NQR_line_MHz": 8.44}, "Ru": {"Vzz_1e21_V_per_m2": 10.6, "asymmetry": 0.16, "isotope": "101Ru", "quadrupole_coupling_size_MHz": 118, "highest_NQR_line_MHz": 35.3}, "Al": {"Vzz_1e21_V_per_m2": -1.2, "asymmetry": 0.74, "Vzz_axis": "along b", "isotope": "27Al", "quadrupole_coupling_size_MHz": 4.24, "highest_NQR_line_MHz": 1.17}}}, "structure": {"cell": {"a": 18.664, "b": 5.504, "c": 6.978, "beta": 111.14}, "sites": [["La", "4i", 0.0929, 0, 0.4027], ["La", "4i", 0.15, 0, 0.9225], ["La", "4i", 0.2888, 0, 0.7482], ["La", "4i", 0.4954, 0, 0.2174], ["Ru", "2a", 0, 0, 0], ["Al", "4i", 0.3237, 0, 0.3116]], "relaxed_in": "r²SCAN", "starting_structure": "a calculated one from the Alexandria database"}, "ground_state": {"method": "r²SCAN", "program": "dft", "energy_above_hull_meV_per_atom": 39, "magnetic_order": "none"}, "notes_on_the_results": {"notes": ["By Löwdin's projections, Al's p orbital along the axis of Vzz holds 0.78 electrons, and the two across it 0.77 each on average. These counts move charge from anions to cations, so they compare only between sites with like neighbours, and to about 0.03 electron. In our tests an imbalance of under 0.2 electron followed the gradient poorly.", "At La1, La2, La3, La4 and Ru, a coarser mesh of k-points may change the gradient by up to a quarter, or by 0.04 × 10²¹ V/m² where it is small."]}, "run_times": {"this_property": ["r²SCAN single point with electric field gradients, 2 runs (11 atoms): 14 s (315 k-points) and 29 s (576 k-points) on 16 vCPUs (AMD EPYC).", "r²SCAN single point (11 atoms, 315 k-points): 21 s on 16 vCPUs (AMD EPYC).", "Together these used 17 vCPU-minutes."]}}